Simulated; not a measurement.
{"formula": "Ca4VF10", "space_group": "C2/m", "property": "magnetic ground state among collinear orders", "method": {"name": "r²SCAN+U (U = 1 eV on V)", "program": "dft", "known_error": "On oxides and halides with a U in our tests, it told rightly whether a magnet has a net moment or is an antiferromagnet in 158 of 184, missed measured ordered moments by 0.3 μB on average, and gave an order to 10 of 11 that really have none. Its competing phases and elements may have used any of our builds. Put on one zero, their energies agreed within 0.13 meV per atom in nine of ten, but about one magnetic run in fifty ended in another state."}, "notes": ["The moments are spins alone, and a site's is that within a sphere whose radius is about 0.4 of its atom's shortest bond.", "In our tests on five chlorides and bromides, the gap in r²SCAN with a U was up to 1.5 eV too narrow. We have tested no fluoride, whose gap may be several eV too narrow."], "caution": "Some of these results are doubtful; see the notes after them.", "values": {"magnetic_order": "antiferromagnetic", "kind_of_order_is_decided_in_this_method": true, "net_moment_μB_per_formula_unit": 0.0, "site_moments_μB": {"V": [2.36, -2.36]}, "list_of_orders": [{"order": "spins opposed in none of the V–V pairs at 3.72 Å, all at 3.89 Å, none at 6.84 Å and none at 15.46 Å", "energy_meV_per_magnetic_atom": -1.2}, {"order": "the ground state's order (spins opposed in none of the V–V pairs at 3.72 Å, all at 3.89 Å, none at 6.84 Å and all at 15.46 Å)", "energy_meV_per_magnetic_atom": -1.2}, {"order": "spins opposed in none of the V–V pairs at 3.72 Å, none at 3.89 Å, none at 6.84 Å and all at 15.46 Å", "energy_meV_per_magnetic_atom": 0.0}, {"order": "parallel spins", "energy_meV_per_magnetic_atom": 0}, {"order": "spins opposed in all of the V–V pairs at 3.72 Å, half at 3.89 Å, all at 6.84 Å and none at 15.46 Å", "energy_meV_per_magnetic_atom": 0.9}]}, "structure": {"cell": {"a": 6.841, "b": 3.722, "c": 15.459, "beta": 96.68}, "sites": [["Ca", "4i", 0.1969, 0, 0.6026], ["Ca", "4i", 0.409, 0, 0.1918], ["V", "2a", 0, 0, 0], ["F", "4i", 0.0643, 0, 0.1391], ["F", "4i", 0.1487, 0, 0.4491], ["F", "4i", 0.2453, 0, 0.7565], ["F", "4i", 0.3619, 0, 0.0425], ["F", "4i", 0.4575, 0, 0.3458]], "relaxed_in": "r²SCAN+U (U = 1 eV on V)", "starting_structure": "a calculated one from the Alexandria database"}, "ground_state": {"method": "r²SCAN+U", "program": "dft", "energy_above_hull_meV_per_atom": 50}, "notes_on_the_results": {"notes": ["By their coarse meshes of k-points, the list's energies can be several meV off.", "The crystal's relaxation began in space group R-3m with 15 atoms in the primitive cell, and didn't keep that symmetry.", "Spins are parallel out to 3.72 Å, and opposed in all of the V–V pairs at 3.89 Å.", "This is the lowest state found from eight collinear starts. The list's distances and energies, per V, are from rougher runs with fewer k-points, on the structure relaxed from parallel spins. With the full k-points, and relaxed only where that promised a gain, this state lies 1.2 meV per V below parallel spins. Relaxing this order promised next to no gain, so its structure is the one to which the parallel start relaxed. The list leaves out further states, from +0.9 up.", "A run that starts from free atoms' orbitals, with high parallel spins, ends instead in a metal. That lies 29 meV per atom above the lowest state that a search of the orbitals finds, with both on a starting guess that a learned potential had relaxed and DFT hadn't."]}}